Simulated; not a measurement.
{"formula": "Ni3Cr10O18", "space_group": "P-3", "property": "effective masses", "method": {"name": "r²SCAN+U without spin–orbit coupling or phonons, as the bare bands' conductivity masses, averaged over each edge's carriers at 300 K", "program": "The DFT code and BoltzTraP2 26.3.1"}, "notes": ["A carrier's mass is the harmonic mean over directions.", "The distance to the next band is the least at one k-point, among the states within 0.1 eV of the edge.", "The moments are held in their order, which a real crystal may have lost at 300 K. Another order, even of nearly the same energy, can halve or double a heavy mass.", "Values are capped at 50 mₑ. A heavier mass is only rough, and the interpolation's noise can make it far too light.", "These masses can depend strongly on the U, and with the same U two codes differed by a quarter in one of our tests. Real carriers in such a crystal may hop as small polarons, which are left out.", "The remaining notes are on the crystal's structure and ground state.", "In our tests on oxides, the gap in r²SCAN with a U missed measured ones by 0.5 eV on average, and was about as often too wide as too narrow.", "r²SCAN+U can choose the wrong magnetic order, or give one to a crystal that really has none."], "caution": "Some of these results are doubtful; see the notes after them.", "values": {"electron_mass_mₑ": 14, "electron_masses_by_direction_mₑ": {"in the ab plane": 9.6, "along c": "over 50"}, "electron_density_of_states_mass_mₑ": 9.4, "effective_density_of_conduction_states_at_300_K_per_cm3": 7.2e+20, "distance_to_the_next_conduction_band_of_its_spin_eV": 0.0, "hole_mass_mₑ": 21, "hole_masses_by_direction_mₑ": {"in the ab plane": 14, "along c": "over 50"}, "hole_density_of_states_mass_mₑ": 13, "effective_density_of_valence_states_at_300_K_per_cm3": 1.1e+21, "distance_to_the_next_valence_band_of_its_spin_eV": 0.0}, "structure": {"cell": {"a": 4.965, "c": 14.051}, "sites": [["Ni", "1a", 0, 0, 0], ["Ni", "2d", "1/3", "2/3", 0.02], ["Cr", "2c", 0, 0, 0.1719], ["Cr", "2c", 0, 0, 0.3529], ["Cr", "2d", "1/3", "2/3", 0.3241], ["Cr", "2d", "1/3", "2/3", 0.514], ["Cr", "2d", "1/3", "2/3", 0.8208], ["O", "6g", 0.005, 0.315, 0.7426], ["O", "6g", 0.0305, 0.6872, 0.9114], ["O", "6g", 0.0287, 0.3602, 0.4194]], "relaxed_in": "r²SCAN+U (U = 2.4 eV on Ni and 1 eV on Cr)", "starting_structure": "a calculated one from the Open Quantum Materials Database"}, "ground_state": {"method": "r²SCAN+U", "program": "dft", "energy_above_hull_meV_per_atom": 51, "magnetic_order": "antiferromagnetic"}, "notes_on_the_results": {"notes": ["Electrons: 9.58 mₑ in the ab plane and over 38000 along c, with a harmonic mean of 14.4. Their density-of-states mass, with all bands and valleys, is 9.39 mₑ. Two bands of one spin meet at the edge, to within 5 meV.", "Holes: 13.8 mₑ in the ab plane and over 4900 along c, with a harmonic mean of 20.7. Their density-of-states mass, with all bands and valleys, is 12.6 mₑ. Two bands of one spin meet at the edge, to within 5 meV.", "The magnetic cell is twice as large as the crystal's primitive cell. That folds the bands, so the next band can be the same one, brought from another wavevector."], "on_the_method": {"known_error": "We have no test on magnets or on bands as narrow as its electrons' and holes', whose masses depend strongly on the functional and the U, and whose real carriers often hop as small polarons."}}, "run_times": {"this_property": ["r²SCAN+U single point with band energies, 7 runs (62 atoms, 75 k-points, spin-polarised): from 37 s (bands at 2 k-points) to 4.2 min (bands at 160 k-points) on 16 vCPUs (AMD EPYC), summing to 19 min.", "BoltzTraP2, band interpolation and Boltzmann transport (62 atoms, 40 bands, 94 irreducible k-points): 10 s on 4 vCPUs (AMD EPYC).", "Together these used 5.2 vCPU-hours."]}}